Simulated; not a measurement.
{"formula": "Cd2MnI6", "space_group": "P-31m", "property": "relaxed structure and formation energy", "method": {"name": "r²SCAN+U+rVV10 (U = 1.7 eV on Mn)", "program": "our DFT code", "known_error": "On oxides and halides with a U in our tests, it missed measured formation enthalpies by 0.03 eV per atom and volumes by 2% on average. Its competing phases and elements may have used any of our builds. Put on one zero, their energies agreed within 0.13 meV per atom in nine of ten, but about one magnetic run in fifty ended in another state."}, "notes": ["A learned potential took the relaxation's first steps, and DFT finished it. No distortion of lower symmetry was looked for, except any that an order of spins or orbitals brings, so the crystal may be unstable against one.", "The values with spin–orbit coupling rest on a further run, with no atom moved and the spins started along c. All the others leave it out. In our tests on six compounds, our DFT code and VASP differed by 0.01 eV per atom on average in the coupling's effect on the formation energy.", "The hull is built from a list of measured and predicted phases of these elements, in the same method. Most of those were relaxed by a learned potential and then loosely by DFT, which in a few left the potential's cell as it was.", "The energies of the metals with a U, and of O₂, F₂ and Cl₂, each have a shift that is fitted to measured formation enthalpies.", "The formation energy is relative to hcp Cd, Mn's fitted energy and solid I₂.", "Its gap is called direct or indirect in the zone of the magnetic cell, which is twice as large as the crystal's primitive cell and folds its bands.", "In our tests on five chlorides and bromides, the gap in r²SCAN with a U was up to 1.5 eV too narrow.", "With spin–orbit coupling a gap in r²SCAN+U+rVV10 is usually too narrow, so it needn't be nearer the real one than the gap without.", "r²SCAN+U+rVV10 can choose the wrong magnetic order, or give one to a crystal that really has none."], "caution": "Some of these results are doubtful; see the notes after them.", "structure": {"cell": {"a": 7.299, "c": 6.882}, "sites": [["Cd", "2c", "1/3", "2/3", 0], ["Mn", "1a", 0, 0, 0], ["I", "6k", 0.3264, 0, 0.2473]], "relaxed_in": "r²SCAN+U+rVV10 (U = 1.7 eV on Mn)", "before_relaxation": {"source": "a calculated one, made by putting other elements into a structure from the Materials Project or the Crystallography Open Database and relaxing it with the learned potential PET-OMat", "space_group": "P-31m", "cell": {"a": 7.413, "c": 7.579}, "sites": [["Cd", "2c", "1/3", "2/3", 0], ["Mn", "1a", 0, 0, 0], ["I", "6k", 0.3222, 0, 0.2237]]}}, "values": {"formation_energy_eV_per_atom": -0.754, "energy_above_hull_meV_per_atom": 2, "band_gap_eV": 2.65, "gap_is_direct": false, "least_direct_gap_eV": 2.73, "density_g_per_cm3": 5.45, "volume_Å3_per_atom": 35.28, "magnetic_order": "antiferromagnetic", "kind_of_order_is_decided_in_this_method": true, "net_moment_μB_per_formula_unit": 0.0, "formation_energy_with_spin_orbit_eV_per_atom": -0.739, "band_gap_with_spin_orbit_eV": 2.46, "dimensions_of_bonding": 2, "is_polar": false, "nearest_neighbours_Å": {"Mn–I": 2.93, "Cd–I": 2.99}, "neighbours": {"Cd": "6 I at 2.99 Å [CdI₆ octahedron]", "Mn": "6 I at 2.93 Å [MnI₆ octahedron]", "I": "1 Mn at 2.93 Å and 2 Cd at 2.99 Å"}, "lowest_mixture_of_other_formulas": [{"formula": "CdI2", "space_group": "P6_3mc", "share_of_atoms": 0.667, "formation_energy_eV_per_atom": -0.71, "structure_is_from": "the Materials Project"}, {"formula": "MnI2", "space_group": "P-3m1", "share_of_atoms": 0.333, "formation_energy_eV_per_atom": -0.848, "structure_is_from": "the Materials Project"}], "energy_above_that_mixture_meV_per_atom": 2}, "notes_on_the_results": {"notes": ["The lowest orders that were compared lie within 1 meV per magnetic atom of each other, so in this method the crystal would order only below about 10 K, if at all, unless other pairs of spins couple more strongly.", "Through its 6 I, Cd shares edges with 3 Cd and 3 Mn. Through its 6 I, Mn shares edges with 6 Cd.", "The strongest bonds, judged by their lengths, form layers, and the shortest contact between those is I–I at 4.22 Å.", "Another structure of this formula, one from Alexandria in space group Ibam, lies 62 meV per atom above the crystal.", "Occupations of the d shells' natural orbitals, out of 1 for each spin, with U = 1.7 eV on Mn: Mn, majority 1.00 × 5 and minority 0.11 × 2, 0.02 × 3.", "Its band edges weren't searched for again with spin–orbit coupling, so its gap with that may be too wide."]}, "run_times": {"relaxation_and_ground_state": ["Our DFT code, r²SCAN+U+rVV10 single point, 3 runs (9 atoms, spin-polarised): from 12 s (3×3×3 k-mesh) to 34 s (96 k-points, light settings) on 4 vCPUs (Intel Xeon), summing to 64 s.", "Our DFT code, r²SCAN+U+rVV10 single point, 6 runs (18 atoms, spin-polarised, light settings): from 12 s (32 k-points) to 28 s (48 k-points) on 16 vCPUs (Intel Xeon), summing to 1.7 min.", "Our DFT code, r²SCAN+U+rVV10 relaxation, 2 runs (9 atoms, spin-polarised): 20 s (3×3×3 k-mesh, 7 steps) and 68 s (4×4×4 k-mesh, 5 steps) on 4 vCPUs.", "Our DFT code, r²SCAN+U+rVV10 relaxation, 3 runs (spin-polarised, 2 steps): from 10 s (9 atoms, 192 k-points) to 24 s (18 atoms, 96 k-points) on 16 vCPUs (AMD EPYC), summing to 46 s.", "Our DFT code, r²SCAN+U+rVV10 single point with band energies, 2 runs (18 atoms, 96 k-points, spin-polarised): 45 s (bands at 59 k-points) and 47 s (bands at 69 k-points) on 16 vCPUs (AMD EPYC).", "Our DFT code, r²SCAN+U+rVV10 single point with band energies, 4 runs (18 atoms, spin-polarised): from 69 s (12 k-points, bands at 17 k-points) to 7.5 min (96 k-points, bands at 30 k-points) on 4 vCPUs, summing to 14 min.", "Our DFT code, r²SCAN+U+rVV10+SOC single point with band energies (18 atoms, 12 k-points, bands at 17 k-points): 3.7 min on 4 vCPUs (Intel Xeon 6975P-C).", "Together these used 2.4 vCPU-hours."]}}